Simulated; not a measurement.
{"material": "amorphous Ga₀.₉Y₀.₁O₀.₉₁N₀.₃₉ on monolayer WSe₂", "family": "amorphous insulators on monolayer channels", "design": {"channel": "WSe2", "host": "Ga", "guest": "Y", "share": 0.1, "nitrogen": 0.3}, "what": "one periodic stack of amorphous Ga₀.₉Y₀.₁O₀.₉₁N₀.₃₉ and monolayer WSe₂, with two interfaces", "formula": "Ga58W12Y6H8N26O61Se24", "method": "A stack is periodic, with one perfect trigonal prismatic sheet of 12 formula units between the two faces of a film of the insulator. The film was melted and quenched alone by the learned potential PET-MAD, with every mass set to 25 u, and four hydrogens on each face, which extra anions balance (two H₂O in an oxide). Restraints kept it within 21 Å, the anions apart, and each hydrogen on an anion near its face. That potential, with D3's dispersion, laid the sheet on the film and set the stack's height. Then r²SCAN+rVV10 relaxed its atoms for up to about eight steps at Γ, and r²SCAN at one other k-point lined up the sheet and the film's middle by the potentials at their atoms. The insulator's edges are medians over 6 cells of the glass alone, which PET-MAD quenched and r²SCAN relaxed. They are from PBE0 with 1/ε∞ of exact exchange, in one snapshot of PET-MAD's zero-point and 300 K vibrations. The sheet is cut from the 2H crystal, as r²SCAN+rVV10 relaxes that. Its edges are the free sheet's in HSE06, each moved as spin–orbit coupling moves r²SCAN's. The code is our DFT code, but for the crystal, the spin–orbit shifts and the glass's ε∞, which are VASP's.", "check_against_measurements": {"summary": "This method failed its check, against 20 barriers for holes by photoemission on MoS₂ and WS₂ of one or more layers. A change of insulator was 1.31 eV off (root mean square), where 0.5 was allowed and predicting no change gives 1.28. The values were 1.0 eV off, and the worst, one each of TiO₂ and ZnO, 2.5 eV. Three changes of channel on silica were 0.95 eV off, against 0.57. Six conduction edges by internal photoemission were from 0.4 eV too low to 1.4 eV too high. These figures are from before hydrogen was tethered to the anions in the melt. The channel's gap, which the barrier for electrons subtracts, is unchecked, as are the density, the permittivity and the bonds.", "properties": {}}, "caveats": ["The barriers rest on the dipoles of the film's faces, which the potential and the assumed amount of hydrogen set, and the standard errors leave that out. The potential feels no long-range field, and nothing keeps a film unpolarised. So a stack's barriers are for the film's middle, between faces whose own can differ by 2 eV. An insulator that is grown on a sheet may meet it quite differently, and its screening of the sheet's gap isn't included.", "A stack has a gap if r²SCAN gives it over 0.3 eV at its one k-point. The others are averaged in, and the mean is unsound if they are the majority.", "By our own rule, a cell is partly crystallised if its cations' strongest Bragg peak is over half a perfect crystal's. Glassy ones have 0.15 to 0.4 of it, and some lie between.", "The hybrid's gaps of these glasses can miss those of real films by about 2 eV either way. Silica's is 9.9 eV against a measured 8.9 (Afanas'ev and Stesmans, 2000).", "The quick quench leaves defects in some films, such as molecules of water, or silicon with under four anions."], "this_stack": {"electron_barrier_ev": -0.736, "hole_barrier_ev": 2.503, "r2scan_gap_at_one_k_point_ev": 1.382}, "mean_of_all_stacks": {"electron_barrier_ev": -0.266, "hole_barrier_ev": 2.03, "percent_with_a_gap": 93.75}, "partly_crystallised": false, "strongest_bragg_peak_of_the_cations": 0.234, "closest_pair_across_without_hydrogen": {"atoms": "Se–O", "angstrom": 2.88}, "hydrogens_on_no_anion": 0, "oxygens_with_two_or_more_hydrogens": 0, "quench_ps": 15.0, "structure_from_learned_potential": {"lattice_angstrom": [[11.424, 0.0, 0.0], [-5.712, 9.894, 0.0], [0.0, 0.0, 26.414]], "sites_fractional": [["W", 0.169, 0.6884, 0.0632], ["Se", 0.8372, 0.3562, 0.0004], ["Se", 0.8359, 0.3564, 0.1258], ["W", 0.337, 0.0224, 0.0635], ["Se", 0.0024, 0.6911, 0.0012], ["Se", 0.003, 0.6887, 0.1268], ["W", 0.17, 0.1899, 0.0638], ["Se", 0.8392, 0.8581, 0.0017], ["Se", 0.8356, 0.856, 0.1274], ["W", 0.3357, 0.522, 0.0633], ["Se", 0.0032, 0.189, 0.0007], ["Se", 0.0033, 0.1897, 0.1271], ["W", 0.5028, 0.8563, 0.0634], ["Se", 0.1693, 0.5215, 0.0006], ["Se", 0.1699, 0.5228, 0.1266], ["W", 0.5033, 0.356, 0.0629], ["Se", 0.1694, 0.0223, 0.0011], ["Se", 0.1717, 0.0239, 0.1271], ["W", 0.6705, 0.6903, 0.0632], ["Se", 0.336, 0.3558, 0.0001], ["Se", 0.3378, 0.3564, 0.1263], ["W", 0.8368, 0.0232, 0.0642], ["Se", 0.5029, 0.69, 0.0006], ["Se", 0.5029, 0.6894, 0.1263], ["W", 0.6701, 0.1889, 0.0634], ["Se", 0.3359, 0.855, 0.0004], ["Se", 0.3352, 0.8549, 0.1258], ["W", 0.8362, 0.5232, 0.0632], ["Se", 0.5038, 0.1889, 0.0003], ["Se", 0.5038, 0.1894, 0.1262], ["W", 0.0034, 0.8568, 0.0647], ["Se", 0.67, 0.5235, 1.0], ["Se", 0.6692, 0.523, 0.1255], ["W", 0.0034, 0.3557, 0.0637], ["Se", 0.6707, 0.0224, 0.0006], ["Se", 0.6683, 0.0223, 0.1266], ["Ga", 0.4528, 0.9365, 0.85], ["N", 0.5451, 0.2001, 0.3023], ["O", 0.4433, 0.4833, 0.4199], ["N", 0.9283, 0.5341, 0.4467], ["O", 0.8096, 0.4121, 0.3118], ["Ga", 0.7891, 0.3528, 0.4479], ["Ga", 0.1124, 0.5999, 0.4318], ["Ga", 0.0265, 0.1107, 0.6468], ["Ga", 0.7796, 0.5498, 0.7748], ["N", 0.065, 0.8402, 0.5247], ["N", 0.1971, 0.5031, 0.4624], ["Ga", 0.3387, 0.8604, 0.3755], ["O", 0.742, 0.6086, 0.8308], ["O", 0.1467, 0.042, 0.6624], ["O", 0.8445, 0.4911, 0.6771], ["Ga", 0.516, 0.3698, 0.7595], ["O", 0.3631, 0.5664, 0.7776], ["N", 0.3544, 0.3042, 0.7227], ["Ga", 0.9306, 0.8758, 0.5424], ["O", 0.185, 0.1771, 0.8788], ["O", 0.9597, 0.7108, 0.3059], ["Ga", 0.6789, 0.3329, 0.2524], ["Ga", 0.6035, 0.4788, 0.4218], ["N", 0.7759, 0.9251, 0.3752], ["O", 0.2906, 0.0744, 0.4587], ["O", 0.1954, 0.8477, 0.6195], ["Ga", 0.92, 0.9654, 0.4209], ["Ga", 0.0571, 0.8164, 0.7758], ["N", 0.0556, 0.0199, 0.3074], ["O", 0.9737, 0.2674, 0.5112], ["Ga", 0.5724, 0.0602, 0.2666], ["O", 0.4931, 0.0257, 0.6062], ["Ga", 0.1017, 0.1905, 0.3388], ["N", 0.4701, 0.5251, 0.529], ["Ga", 0.8711, 0.1988, 0.6963], ["O", 0.697, 0.8568, 0.768], ["Ga", 0.42, 0.3639, 0.6581], ["Ga", 0.5485, 0.7317, 0.8907], ["O", 0.7304, 0.0232, 0.5674], ["O", 0.4865, 0.5497, 0.649], ["Ga", 0.7382, 0.9758, 0.824], ["N", 0.4748, 0.0538, 0.7915], ["N", 0.3211, 0.2424, 0.361], ["O", 0.9328, 0.8135, 0.725], ["O", 0.9566, 0.3575, 0.7375], ["O", 0.3807, 0.5865, 0.8771], ["Ga", 0.6691, 0.2834, 0.3565], ["Ga", 0.9886, 0.3089, 0.8006], ["O", 0.3862, 0.0771, 0.6841], ["O", 0.6262, 0.985, 0.3185], ["N", 0.4449, 0.8446, 0.7026], ["Ga", 0.3832, 0.8336, 0.4907], ["O", 0.5247, 0.6009, 0.3239], ["Y", 0.3198, 0.0636, 0.6047], ["N", 0.5875, 0.9016, 0.867], ["O", 0.673, 0.356, 0.7704], ["Ga", 0.2642, 0.1152, 0.7219], ["N", 0.931, 0.078, 0.7062], ["N", 0.6055, 0.313, 0.424], ["N", 0.8923, 0.9623, 0.8487], ["O", 0.7129, 0.8021, 0.6647], ["O", 0.7974, 0.1645, 0.8075], ["Ga", 0.0681, 0.88, 0.338], ["N", 0.1843, 0.0236, 0.7845], ["O", 0.4625, 0.0435, 0.3888], ["O", 0.721, 0.6175, 0.4659], ["Ga", 0.8231, 0.4154, 0.5582], ["Ga", 0.4023, 0.58, 0.4675], ["N", 0.0028, 0.8483, 0.4106], ["Ga", 0.1746, 0.8072, 0.8707], ["O", 0.4299, 0.2974, 0.8229], ["O", 0.3897, 0.7435, 0.3424], ["O", 0.1201, 0.5685, 0.2691], ["O", 0.7755, 0.2287, 0.395], ["O", 0.1075, 0.588, 0.3613], ["O", 0.2523, 0.931, 0.3332], ["Y", 0.735, 0.6021, 0.6492], ["Ga", 0.634, 0.1175, 0.5576], ["Ga", 0.8292, 0.8994, 0.7196], ["O", 0.6395, 0.5535, 0.7341], ["Ga", 0.6598, 0.5915, 0.5302], ["O", 0.725, 0.819, 0.2789], ["O", 0.4827, 0.7617, 0.4676], ["Ga", 0.0547, 0.7169, 0.5732], ["O", 0.0195, 0.8058, 0.8469], ["O", 0.1428, 0.666, 0.9107], ["O", 0.2703, 0.7336, 0.5444], ["N", 0.2838, 0.7839, 0.8172], ["Y", 0.5237, 0.6887, 0.7259], ["O", 0.2268, 0.4117, 0.33], ["Ga", 0.3932, 0.4355, 0.3502], ["N", 0.4184, 0.9249, 0.2348], ["Ga", 0.7027, 0.3169, 0.6648], ["O", 0.3228, 0.2625, 0.6005], ["N", 0.3281, 0.9883, 0.8832], ["Ga", 0.5979, 0.803, 0.3333], ["N", 0.0642, 0.1642, 0.4116], ["O", 0.742, 0.2691, 0.6028], ["Ga", 0.8309, 0.7675, 0.8616], ["Ga", 0.8981, 0.0998, 0.5351], ["Ga", 0.8749, 0.6584, 0.4236], ["N", 0.2436, 0.7949, 0.4391], ["Ga", 0.4789, 0.1297, 0.4494], ["Ga", 0.0943, 0.3044, 0.4599], ["O", 0.9912, 0.263, 0.6377], ["O", 0.4916, 0.0286, 0.5036], ["O", 0.096, 0.2328, 0.7975], ["Ga", 0.8744, 0.9687, 0.305], ["Ga", 0.3808, 0.1218, 0.3381], ["Ga", 0.5232, 0.0246, 0.6774], ["O", 0.7364, 0.5721, 0.3737], ["Ga", 0.9777, 0.5613, 0.3132], ["O", 0.9635, 0.6125, 0.7689], ["O", 0.4999, 0.773, 0.5987], ["O", 0.6663, 0.4778, 0.239], ["O", 0.976, 0.0346, 0.5833], ["O", 0.2296, 0.272, 0.4902], ["O", 0.1155, 0.4549, 0.8372], ["O", 0.701, 0.735, 0.9092], ["Ga", 0.3539, 0.1082, 0.8252], ["N", 0.2389, 0.4758, 0.5809], ["Ga", 0.2763, 0.6189, 0.8265], ["Ga", 0.9964, 0.5291, 0.7151], ["O", 0.1391, 0.5701, 0.6717], ["O", 0.9244, 0.1599, 0.3137], ["Y", 0.7257, 0.6264, 0.2944], ["Ga", 0.0726, 0.0734, 0.8229], ["N", 0.6897, 0.1679, 0.702], ["Ga", 0.2391, 0.5773, 0.3237], ["N", 0.0132, 0.5273, 0.5699], ["O", 0.5831, 0.3715, 0.6497], ["Ga", 0.0694, 0.8484, 0.6708], ["Ga", 0.6841, 0.8604, 0.6014], ["Ga", 0.0815, 0.4403, 0.6199], ["Ga", 0.7788, 0.0908, 0.3605], ["O", 0.9442, 0.7436, 0.6228], ["Y", 0.294, 0.3837, 0.8313], ["O", 0.7321, 0.2746, 0.5107], ["O", 0.742, 0.52, 0.5685], ["Ga", 0.4321, 0.5937, 0.5887], ["Ga", 0.6565, 0.1833, 0.7736], ["Ga", 0.3457, 0.8747, 0.7532], ["Ga", 0.1646, 0.5451, 0.5298], ["Ga", 0.3035, 0.3589, 0.5487], ["O", 0.8924, 0.9681, 0.491], ["Ga", 0.145, 0.8842, 0.46], ["O", 0.1707, 0.8204, 0.7223], ["O", 0.7477, 0.7626, 0.5641], ["N", 0.7024, 0.1971, 0.2238], ["Y", 0.3122, 0.7525, 0.6332], ["Ga", 0.2438, 0.1919, 0.4283], ["H", 0.799, 0.2153, 0.224], ["H", 0.1002, 0.5048, 0.2416], ["H", 0.3311, 0.9001, 0.2533], ["H", 0.4213, 0.8377, 0.2321], ["H", 0.1906, 0.1356, 0.9098], ["H", 0.3453, 0.0284, 0.9186], ["H", 0.0901, 0.5814, 0.8928], ["H", 0.9035, 0.9966, 0.8852]]}, "structure_after_r2scan": {"lattice_angstrom": [[11.424, 0.0, 0.0], [-5.712, 9.894, 0.0], [0.0, 0.0, 26.414]], "sites_fractional": [["W", 0.1527, 0.7021, 0.0643], ["Se", 0.8212, 0.3702, 0.0018], ["Se", 0.8204, 0.3711, 0.128], ["W", 0.3217, 0.0367, 0.065], ["Se", 0.9863, 0.7045, 0.0018], ["Se", 0.9868, 0.7024, 0.1285], ["W", 0.1546, 0.2041, 0.0654], ["Se", 0.8239, 0.8731, 0.0024], ["Se", 0.8203, 0.8698, 0.1287], ["W", 0.321, 0.5362, 0.0647], ["Se", 0.9873, 0.2032, 0.002], ["Se", 0.9874, 0.2034, 0.129], ["W", 0.4876, 0.8711, 0.0642], ["Se", 0.1534, 0.5345, 0.0021], ["Se", 0.1547, 0.537, 0.1282], ["W", 0.4884, 0.3708, 0.0649], ["Se", 0.1542, 0.0368, 0.0024], ["Se", 0.1557, 0.0376, 0.1286], ["W", 0.6558, 0.7043, 0.0641], ["Se", 0.3211, 0.3697, 0.0015], ["Se", 0.322, 0.3709, 0.1283], ["W", 0.8206, 0.0372, 0.0656], ["Se", 0.4887, 0.7043, 0.0012], ["Se", 0.4885, 0.7045, 0.1274], ["W", 0.6547, 0.2029, 0.0653], ["Se", 0.3196, 0.8688, 0.0015], ["Se", 0.3192, 0.8683, 0.1272], ["W", 0.8198, 0.5372, 0.0646], ["Se", 0.4887, 0.2038, 0.0018], ["Se", 0.4886, 0.2036, 0.1286], ["W", 0.9878, 0.8707, 0.0658], ["Se", 0.654, 0.5368, 0.001], ["Se", 0.6542, 0.5385, 0.1278], ["W", 0.9873, 0.3695, 0.0654], ["Se", 0.6555, 0.038, 0.0014], ["Se", 0.6523, 0.0357, 0.1284], ["Ga", 0.4538, 0.9357, 0.8496], ["N", 0.5519, 0.1979, 0.302], ["O", 0.4476, 0.4807, 0.4189], ["N", 0.933, 0.5313, 0.4466], ["O", 0.8165, 0.4094, 0.3118], ["Ga", 0.7936, 0.3496, 0.4478], ["Ga", 0.117, 0.5958, 0.4311], ["Ga", 0.0268, 0.1054, 0.6473], ["Ga", 0.7804, 0.5445, 0.7746], ["N", 0.0751, 0.8418, 0.5255], ["N", 0.2008, 0.4982, 0.4618], ["Ga", 0.3449, 0.8573, 0.3754], ["O", 0.7435, 0.608, 0.8295], ["O", 0.1474, 0.0367, 0.661], ["O", 0.8498, 0.4892, 0.6762], ["Ga", 0.5145, 0.3669, 0.7583], ["O", 0.3666, 0.5634, 0.7791], ["N", 0.3568, 0.2992, 0.7196], ["Ga", 0.9366, 0.8716, 0.5437], ["O", 0.1898, 0.1688, 0.8778], ["O", 0.9634, 0.7078, 0.306], ["Ga", 0.6888, 0.3301, 0.2522], ["Ga", 0.6074, 0.4751, 0.421], ["N", 0.7798, 0.919, 0.3757], ["O", 0.2952, 0.0706, 0.4571], ["O", 0.198, 0.8407, 0.62], ["Ga", 0.9252, 0.9605, 0.4208], ["Ga", 0.0575, 0.813, 0.7752], ["N", 0.0599, 0.0165, 0.3072], ["O", 0.9766, 0.2612, 0.5102], ["Ga", 0.5801, 0.0568, 0.2676], ["O", 0.4966, 0.0215, 0.6059], ["Ga", 0.1044, 0.187, 0.3379], ["N", 0.4737, 0.5218, 0.5278], ["Ga", 0.8742, 0.1958, 0.6974], ["O", 0.6983, 0.852, 0.7685], ["Ga", 0.4253, 0.3587, 0.6556], ["Ga", 0.5493, 0.7314, 0.8922], ["O", 0.7324, 0.0178, 0.5662], ["O", 0.4924, 0.5454, 0.6473], ["Ga", 0.7396, 0.9738, 0.8242], ["N", 0.4752, 0.0516, 0.791], ["N", 0.327, 0.2389, 0.3602], ["O", 0.9343, 0.8096, 0.7241], ["O", 0.9601, 0.3561, 0.7376], ["O", 0.3806, 0.5871, 0.8789], ["Ga", 0.6755, 0.2814, 0.3562], ["Ga", 0.9915, 0.3079, 0.8008], ["O", 0.3871, 0.0711, 0.6828], ["O", 0.6284, 0.9789, 0.3204], ["N", 0.4481, 0.8412, 0.7029], ["Ga", 0.386, 0.8302, 0.4905], ["O", 0.5283, 0.5947, 0.3223], ["Y", 0.3208, 0.0555, 0.603], ["N", 0.5878, 0.8994, 0.8666], ["O", 0.6719, 0.3521, 0.7703], ["Ga", 0.2658, 0.1111, 0.7204], ["N", 0.9337, 0.0745, 0.7075], ["N", 0.6106, 0.3098, 0.4237], ["N", 0.8945, 0.9614, 0.8483], ["O", 0.716, 0.7997, 0.6643], ["O", 0.7995, 0.1623, 0.8068], ["Ga", 0.0733, 0.8771, 0.3372], ["N", 0.1846, 0.0201, 0.783], ["O", 0.4687, 0.0393, 0.3887], ["O", 0.725, 0.6137, 0.4651], ["Ga", 0.827, 0.4111, 0.5582], ["Ga", 0.406, 0.5764, 0.4665], ["N", 0.008, 0.8441, 0.4101], ["Ga", 0.1758, 0.8077, 0.8702], ["O", 0.4277, 0.296, 0.8214], ["O", 0.3948, 0.7381, 0.3436], ["O", 0.1297, 0.5727, 0.2691], ["O", 0.782, 0.2267, 0.3949], ["O", 0.1115, 0.5818, 0.3609], ["O", 0.2575, 0.9275, 0.3335], ["Y", 0.7381, 0.5994, 0.6482], ["Ga", 0.6375, 0.1138, 0.5573], ["Ga", 0.83, 0.895, 0.7197], ["O", 0.6407, 0.5498, 0.7335], ["Ga", 0.6635, 0.5881, 0.5293], ["O", 0.7285, 0.8153, 0.279], ["O", 0.4852, 0.7579, 0.4674], ["Ga", 0.061, 0.7125, 0.5724], ["O", 0.0196, 0.8038, 0.8459], ["O", 0.1403, 0.6694, 0.9119], ["O", 0.2722, 0.7283, 0.5439], ["N", 0.2855, 0.7821, 0.8173], ["Y", 0.526, 0.6821, 0.7268], ["O", 0.2305, 0.4078, 0.33], ["Ga", 0.3971, 0.4305, 0.3493], ["N", 0.4249, 0.9233, 0.2361], ["Ga", 0.7079, 0.3144, 0.6646], ["O", 0.3318, 0.2567, 0.5976], ["N", 0.3294, 0.9883, 0.8823], ["Ga", 0.6013, 0.7975, 0.3331], ["N", 0.0689, 0.1593, 0.4109], ["O", 0.746, 0.2647, 0.6027], ["Ga", 0.8314, 0.7657, 0.8611], ["Ga", 0.9001, 0.0934, 0.5339], ["Ga", 0.8785, 0.6543, 0.4223], ["N", 0.2475, 0.7906, 0.4386], ["Ga", 0.4838, 0.1268, 0.4487], ["Ga", 0.0982, 0.2994, 0.4592], ["O", 0.994, 0.2587, 0.6385], ["O", 0.4943, 0.025, 0.5035], ["O", 0.1008, 0.2343, 0.7984], ["Ga", 0.8782, 0.9642, 0.3052], ["Ga", 0.3871, 0.1182, 0.3376], ["Ga", 0.5258, 0.0215, 0.6772], ["O", 0.7393, 0.5677, 0.3724], ["Ga", 0.9837, 0.5595, 0.3125], ["O", 0.9644, 0.6084, 0.7687], ["O", 0.5029, 0.7683, 0.5982], ["O", 0.6766, 0.4743, 0.2371], ["O", 0.9756, 0.0296, 0.5837], ["O", 0.2339, 0.2676, 0.4891], ["O", 0.1175, 0.4533, 0.838], ["O", 0.7019, 0.7328, 0.9088], ["Ga", 0.353, 0.1068, 0.8245], ["N", 0.2423, 0.4691, 0.5804], ["Ga", 0.278, 0.6174, 0.827], ["Ga", 0.0006, 0.5277, 0.7148], ["O", 0.1435, 0.5662, 0.6713], ["O", 0.9255, 0.1535, 0.3142], ["Y", 0.7307, 0.6229, 0.2924], ["Ga", 0.0741, 0.0712, 0.8214], ["N", 0.6926, 0.1651, 0.7021], ["Ga", 0.2449, 0.5743, 0.3231], ["N", 0.0172, 0.5221, 0.5696], ["O", 0.59, 0.37, 0.6491], ["Ga", 0.0711, 0.8435, 0.6701], ["Ga", 0.6873, 0.8562, 0.6006], ["Ga", 0.0855, 0.4353, 0.6199], ["Ga", 0.7812, 0.0847, 0.3616], ["O", 0.9473, 0.742, 0.6209], ["Y", 0.2943, 0.3826, 0.8365], ["O", 0.7352, 0.2706, 0.5105], ["O", 0.7455, 0.5158, 0.5676], ["Ga", 0.4357, 0.5893, 0.5877], ["Ga", 0.6571, 0.1803, 0.7733], ["Ga", 0.3473, 0.8718, 0.7528], ["Ga", 0.1684, 0.5396, 0.5293], ["Ga", 0.3082, 0.3544, 0.5474], ["O", 0.8981, 0.9623, 0.491], ["Ga", 0.1496, 0.8805, 0.4596], ["O", 0.1709, 0.8148, 0.7221], ["O", 0.751, 0.7578, 0.564], ["N", 0.7151, 0.1933, 0.2262], ["Y", 0.3171, 0.7484, 0.6335], ["Ga", 0.2486, 0.1884, 0.4271], ["H", 0.8113, 0.2117, 0.2308], ["H", 0.1262, 0.5436, 0.2345], ["H", 0.3376, 0.8902, 0.2559], ["H", 0.4307, 0.8407, 0.2259], ["H", 0.1816, 0.1284, 0.9106], ["H", 0.3448, 0.0287, 0.9176], ["H", 0.0844, 0.5831, 0.8954], ["H", 0.9065, 0.9949, 0.885]]}, "definitions": "The barrier for holes is the channel's valence edge less the insulator's, and that for electrons is the insulator's conduction edge less the channel's. By our own rule, the glass's valence edge passes over one filled level for every 20 anions, which in oxides usually puts it 0.2 to 0.7 eV under the highest, and with nitrogen can put it further. Its conduction edge passes over up to as many empty levels that are spread over fewer than ten atoms.", "run_times": ["r²SCAN and HSE06 on the channel in our DFT code, 2 runs (3 to 12 atoms): 24 to 45 s each on 16 vCPUs (AMD EPYC, Intel Xeon).", "melt, quench and vibrations of the glass with PET-MAD, 6 runs (122 atoms): 3,070 to 3,179 s each on 4 vCPUs (AMD EPYC).", "r²SCAN relaxation of the glass in our DFT code, 6 runs (122 atoms): 393 to 597 s each on 16 vCPUs (AMD EPYC).", "levels of the glass in our DFT code, once with HSE06 and twice with dielectric-dependent PBE0, 6 runs (122 atoms): 424 to 635 s each on 16 vCPUs (AMD EPYC).", "melt and quench of the film with PET-MAD, 16 runs (159 atoms): 1,515 to 3,329 s each on 4 vCPUs (AMD EPYC, Intel Xeon).", "relaxation of the sheet on the film with PET-MAD and D3, 16 runs (195 atoms): 482 to 819 s each on 4 vCPUs (AMD EPYC, Intel Xeon).", "r²SCAN+rVV10 relaxation of the stack in our DFT code, 16 runs (195 atoms): 88 to 171 s each on 16 vCPUs (AMD EPYC, Intel Xeon)."]}